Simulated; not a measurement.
{"formula": "CuMnHfSe4", "space_group": "Imma", "property": "magnetic moments under pressure", "method": {"name": "r²SCAN, from cells of slightly less and more volume with the shape and atoms relaxed, at 0 K", "program": "dft", "known_error": "In our tests of r²SCAN on three strongly magnetic metals, the net moment's fall with pressure was within 12% of the measured one in two of them, but three times too small in YFe₂, and in 29 crystals whose d ln m/d ln V was 1 or more, another meta-GGA found no magnetic order in half, and typically differed by a factor of two in the rest."}, "notes": ["The values leave out spin–orbit coupling.", "The remaining notes are on the crystal's structure and ground state.", "Without a U, r²SCAN can turn an insulating sulfide or selenide with moments into a metal, as r²SCAN did GaV₄S₈ in our tests, though most such metals had no gap in HSE06 either.", "r²SCAN can give a metal moments that are too large, or that the real one lacks, and can choose the wrong order."], "structure": {"cell": {"a": 7.581, "b": 7.627, "c": 10.73}, "sites": [["Cu", "4e", 0, 0.25, 0.6181], ["Mn", "4a", 0, 0, 0], ["Hf", "4c", 0.25, 0.25, 0.25], ["Se", "8h", 0, 0.004, 0.2469], ["Se", "8i", 0.236, 0.25, 0.0023]], "relaxed_in": "r²SCAN", "starting_structure": "a calculated one, made by putting other elements into a structure from the Materials Project or the Crystallography Open Database and relaxing it with the learned potential PET-OMat"}, "values": {"log_moment_slope_with_log_volume": 0.53, "hydrostatic_bulk_modulus_GPa": 69.7}, "ground_state": {"method": "r²SCAN", "program": "dft", "energy_above_hull_meV_per_atom": 22, "magnetic_order": "ferromagnetic"}, "notes_on_the_results": {"notes": ["With 2% less and more volume (steps of 0.02 in ln V), and the shape and atoms relaxed, in the same magnetic order, the pressure changes by +1.46 and −1.32 GPa, which is a bulk modulus of 69.7 GPa. Each 1% of volume changes a by 0.26%, b by 0.30% and c by 0.45%.", "The integral of the spin density's size, which is 0.69 μB per atom, changes by −1.06% when squeezed and by +1.06% when stretched, so d ln m/d ln V is 0.53. The net moment doesn't change."]}, "run_times": {"this_property": ["r²SCAN relaxation in a fixed cell, 6 runs (14 atoms, 300 k-points, spin-polarised): from 36 s (2 steps) to 79 s (4 steps) on 16 vCPUs (AMD EPYC), summing to 6.0 min."]}}